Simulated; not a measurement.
{"material": "amorphous SiZrO₄ on Si", "family": "amorphous insulators on silicon, germanium and other cubic channels", "design": {"channel": "Si", "host": "Si", "guest": "Zr", "share": 0.5, "nitrogen": 0}, "what": "one cell of amorphous SiZrO₄", "formula": "Zr18O72Si18", "method": "Quenched from the melt with the learned potential PET-MAD, which also gave the vibrations, and relaxed with its cell in r²SCAN (our DFT code). The gap with vibrations is from one snapshot, so its difference from the gap at rest is noisy. A gap is at Γ. It passes over one filled level for every 20 anions, and up to as many empty ones that are spread over fewer than ten atoms. The optical permittivity is from r²SCAN in VASP.", "check_against_measurements": {"summary": "This method failed its check, against internal photoemission from one group on 12 channels and photoemission from seven groups on silicon. Between channels, a change in the insulator's conduction edge over the channel's valence edge was 0.68 eV off (root mean square), where 0.5 was allowed and predicting no change gives 0.70. A change of insulator was 0.69 eV off for electrons, against 0.64, and 0.87 for holes, against 0.92. Without silica, both were about twice as far off as predicting no change. Against internal photoemission, the conduction edges of insulators other than silica lay 0.5 eV too low on silicon, on average, and 0.5 eV too high on germanium. Barriers for holes were 0.7 eV too high on average, and Al₂O₃'s and HfO₂'s on silicon 0.9 to 2.3 eV too high. Nine of the alloy channels weren't compared, SiGe among them. The channel's gap, which the barrier for electrons subtracts, is unchecked, as are the density, the permittivity and the bonds.", "properties": {}}, "caveats": ["By our own rule, a cell is partly crystallised if its cations' strongest Bragg peak is over half a perfect crystal's. Glassy ones have 0.15 to 0.4 of it, and some lie between.", "The hybrid's gaps of these glasses can miss those of real films by about 2 eV either way. Silica's is 9.9 eV against a measured 8.9 (Afanas'ev and Stesmans, 2000)."], "quench_ps": 14.1, "partly_crystallised": false, "density_g_cm3": 3.477, "optical_permittivity_zz": 3.059, "gap_ev": {"r2scan": 4.952, "hse06": 6.082, "dielectric_dependent_pbe0": 7.624, "dielectric_dependent_pbe0_with_vibrations": 7.073}, "cations": {"Si": {"anions_around": 4.0, "median_bond_angstrom": 1.623}, "Zr": {"anions_around": 5.833, "median_bond_angstrom": 2.09}}, "largest_force_left_ev_angstrom": 0.04, "structure_from_learned_potential": {"lattice_angstrom": [[11.63, 0.0, 0.0], [0.0, 11.63, 0.0], [0.0, 0.0, 11.63]], "sites_fractional": [["Zr", 0.98, 0.8051, 0.4977], ["Si", 0.0406, 0.9393, 0.2418], ["Zr", 0.0195, 0.4286, 0.1239], ["O", 0.9762, 0.1795, 0.4297], ["Si", 0.9257, 0.0956, 0.5278], ["O", 0.4127, 0.0049, 0.8466], ["Si", 0.6058, 0.4813, 0.1045], ["O", 0.6301, 0.7074, 0.5276], ["O", 0.4438, 0.7018, 0.998], ["O", 0.9808, 0.6335, 0.8158], ["O", 0.6251, 0.3421, 0.83], ["Zr", 0.585, 0.4949, 0.7457], ["O", 0.6352, 0.0522, 0.6813], ["O", 0.3007, 0.5276, 0.9157], ["O", 0.1162, 0.4723, 0.2779], ["O", 0.8982, 0.5198, 0.257], ["O", 0.0625, 0.8367, 0.3351], ["O", 0.1372, 0.6318, 0.6482], ["Si", 0.0474, 0.1866, 0.3111], ["Zr", 0.9586, 0.6676, 0.9898], ["Si", 0.712, 0.5926, 0.5295], ["Si", 0.8442, 0.4489, 0.3685], ["O", 0.6783, 0.9694, 0.465], ["O", 0.1641, 0.4183, 0.7036], ["Zr", 0.3165, 0.8857, 0.5772], ["O", 0.2185, 0.0347, 0.729], ["O", 0.1049, 0.8881, 0.1288], ["Si", 0.3987, 0.571, 0.003], ["Zr", 0.3063, 0.3435, 0.6088], ["O", 0.0912, 0.2, 0.818], ["O", 0.5347, 0.4365, 0.2161], ["O", 0.7445, 0.5529, 0.3968], ["O", 0.0383, 0.6397, 0.4408], ["O", 0.4998, 0.9435, 0.0576], ["O", 0.1367, 0.8518, 0.5764], ["Zr", 0.0763, 0.6603, 0.2653], ["O", 0.9319, 0.4308, 0.4738], ["Zr", 0.7888, 0.3821, 0.9081], ["O", 0.8337, 0.7776, 0.3805], ["Zr", 0.785, 0.2389, 0.1806], ["Zr", 0.7849, 0.6776, 0.2497], ["O", 0.5703, 0.1605, 0.4989], ["O", 0.37, 0.0339, 0.5107], ["O", 0.9026, 0.4906, 0.0062], ["O", 0.7971, 0.1414, 0.556], ["Zr", 0.48, 0.2434, 0.8199], ["Zr", 0.2052, 0.3878, 0.8722], ["O", 0.0686, 0.8047, 0.9242], ["O", 0.8439, 0.2267, 0.0101], ["O", 0.192, 0.2166, 0.6064], ["O", 0.8292, 0.621, 0.5975], ["Zr", 0.099, 0.7637, 0.74], ["O", 0.6267, 0.939, 0.88], ["O", 0.813, 0.7347, 0.9325], ["O", 0.549, 0.1439, 0.9437], ["O", 0.5204, 0.4929, 0.9896], ["O", 0.9072, 0.9643, 0.224], ["O", 0.3277, 0.2758, 0.8827], ["O", 0.2378, 0.694, 0.2723], ["O", 0.6495, 0.6125, 0.1364], ["O", 0.097, 0.0623, 0.2747], ["Si", 0.4115, 0.4906, 0.2496], ["O", 0.6877, 0.825, 0.2116], ["O", 0.7081, 0.8413, 0.6994], ["Si", 0.1282, 0.1398, 0.6988], ["Zr", 0.5388, 0.7891, 0.1138], ["Si", 0.5893, 0.771, 0.6472], ["O", 0.8241, 0.0239, 0.8041], ["O", 0.2073, 0.4369, 0.4788], ["O", 0.3578, 0.5457, 0.1338], ["O", 0.5846, 0.6697, 0.7436], ["O", 0.723, 0.0998, 0.2401], ["O", 0.4777, 0.847, 0.6371], ["Si", 0.3601, 0.7141, 0.3333], ["Zr", 0.9262, 0.1452, 0.8751], ["Si", 0.2833, 0.9589, 0.8292], ["O", 0.8778, 0.2964, 0.8008], ["O", 0.7769, 0.3393, 0.3204], ["O", 0.3424, 0.7766, 0.454], ["O", 0.9688, 0.2562, 0.2143], ["O", 0.1122, 0.3549, 0.0088], ["O", 0.4212, 0.1918, 0.6664], ["O", 0.0071, 0.0916, 0.6426], ["O", 0.2238, 0.963, 0.9527], ["O", 0.0068, 0.0243, 0.9715], ["O", 0.6415, 0.4875, 0.5879], ["Si", 0.4345, 0.1553, 0.5287], ["Si", 0.0965, 0.9245, 0.9951], ["Si", 0.7045, 0.9678, 0.7689], ["Zr", 0.82, 0.6899, 0.7671], ["O", 0.0836, 0.5892, 0.0979], ["O", 0.7, 0.3817, 0.0802], ["O", 0.42, 0.587, 0.3496], ["O", 0.3292, 0.389, 0.2883], ["O", 0.1608, 0.2602, 0.3348], ["O", 0.9143, 0.9689, 0.4702], ["Si", 0.2047, 0.3889, 0.3447], ["Si", 0.521, 0.0089, 0.9386], ["O", 0.3778, 0.2684, 0.472], ["O", 0.4308, 0.4117, 0.719], ["Si", 0.6716, 0.0796, 0.5473], ["O", 0.7506, 0.5281, 0.8148], ["Zr", 0.7657, 0.9443, 0.318], ["Zr", 0.066, 0.5069, 0.5624], ["O", 0.4437, 0.7851, 0.2478], ["O", 0.9425, 0.803, 0.6749], ["O", 0.2711, 0.8352, 0.7632], ["O", 0.923, 0.7208, 0.1633]]}, "structure_after_r2scan": {"lattice_angstrom": [[11.646, -0.09, -0.546], [-0.09, 11.638, -0.082], [-0.546, -0.082, 11.655]], "sites_fractional": [["Zr", 0.9827, 0.8106, 0.4938], ["Si", 0.0391, 0.9419, 0.242], ["Zr", 0.0212, 0.4294, 0.1335], ["O", 0.9843, 0.1849, 0.4321], ["Si", 0.9209, 0.1018, 0.5169], ["O", 0.4045, 0.0106, 0.8401], ["Si", 0.5924, 0.469, 0.1035], ["O", 0.6266, 0.7149, 0.5147], ["O", 0.4261, 0.6759, 0.9968], ["O", 0.9904, 0.6325, 0.8199], ["O", 0.6322, 0.3488, 0.826], ["Zr", 0.6006, 0.4866, 0.7129], ["O", 0.6535, 0.0452, 0.6566], ["O", 0.2628, 0.5111, 0.9205], ["O", 0.124, 0.4771, 0.292], ["O", 0.8944, 0.5152, 0.2524], ["O", 0.0649, 0.8425, 0.3385], ["O", 0.143, 0.6302, 0.66], ["Si", 0.0502, 0.1924, 0.3168], ["Zr", 0.97, 0.6722, 0.991], ["Si", 0.7053, 0.5984, 0.5078], ["Si", 0.8375, 0.4527, 0.3607], ["O", 0.6685, 0.9771, 0.4347], ["O", 0.133, 0.4073, 0.6965], ["Zr", 0.3247, 0.8776, 0.5837], ["O", 0.1781, 0.0102, 0.7627], ["O", 0.1093, 0.8895, 0.1383], ["Si", 0.3735, 0.5477, 0.0048], ["Zr", 0.2944, 0.3365, 0.6408], ["O", 0.0878, 0.2002, 0.8242], ["O", 0.5341, 0.4337, 0.22], ["O", 0.7405, 0.5597, 0.3777], ["O", 0.0394, 0.6474, 0.4412], ["O", 0.5114, 0.9321, 0.0333], ["O", 0.1443, 0.8468, 0.5782], ["Zr", 0.0826, 0.6664, 0.2731], ["O", 0.9258, 0.437, 0.4725], ["Zr", 0.7942, 0.3855, 0.9107], ["O", 0.8344, 0.7771, 0.3692], ["Zr", 0.7798, 0.2394, 0.1767], ["Zr", 0.7871, 0.6754, 0.2333], ["O", 0.5572, 0.1622, 0.4985], ["O", 0.3703, 0.0348, 0.5478], ["O", 0.902, 0.4965, 0.0118], ["O", 0.7929, 0.1498, 0.529], ["Zr", 0.4782, 0.277, 0.8478], ["Zr", 0.1599, 0.3727, 0.8677], ["O", 0.0728, 0.8121, 0.9277], ["O", 0.8396, 0.2285, 0.0136], ["O", 0.2004, 0.191, 0.6328], ["O", 0.8233, 0.6233, 0.5865], ["Zr", 0.1057, 0.7638, 0.7452], ["O", 0.6279, 0.9662, 0.8618], ["O", 0.8217, 0.7291, 0.9228], ["O", 0.5391, 0.1533, 0.9547], ["O", 0.4877, 0.4582, 0.9932], ["O", 0.9043, 0.9588, 0.2128], ["O", 0.3042, 0.2969, 0.8365], ["O", 0.2442, 0.6971, 0.274], ["O", 0.6379, 0.6031, 0.1228], ["O", 0.0934, 0.0676, 0.2794], ["Si", 0.4174, 0.493, 0.2567], ["O", 0.686, 0.8178, 0.1939], ["O", 0.7171, 0.8408, 0.7019], ["Si", 0.1184, 0.1269, 0.712], ["Zr", 0.5271, 0.7808, 0.1034], ["Si", 0.5991, 0.7675, 0.641], ["O", 0.8335, 0.0272, 0.8119], ["O", 0.2127, 0.4378, 0.4978], ["O", 0.3451, 0.5277, 0.1372], ["O", 0.611, 0.6594, 0.7278], ["O", 0.7228, 0.0974, 0.2272], ["O", 0.4847, 0.8354, 0.6502], ["Si", 0.3734, 0.7275, 0.3266], ["Zr", 0.9316, 0.1492, 0.8954], ["Si", 0.2813, 0.9498, 0.8439], ["O", 0.8922, 0.3018, 0.8178], ["O", 0.7689, 0.3391, 0.3151], ["O", 0.3605, 0.7917, 0.4472], ["O", 0.9659, 0.2621, 0.2204], ["O", 0.093, 0.3426, 0.0177], ["O", 0.4525, 0.1986, 0.696], ["O", 0.9958, 0.0924, 0.6404], ["O", 0.2458, 0.9491, 0.9745], ["O", 0.0341, 0.0362, 0.983], ["O", 0.6348, 0.4886, 0.5519], ["Si", 0.4363, 0.1593, 0.5573], ["Si", 0.1135, 0.9271, 0.0056], ["Si", 0.7123, 0.9727, 0.761], ["Zr", 0.8287, 0.6831, 0.7577], ["O", 0.088, 0.5883, 0.1088], ["O", 0.6899, 0.378, 0.0755], ["O", 0.4437, 0.6056, 0.3392], ["O", 0.3422, 0.4026, 0.3207], ["O", 0.1673, 0.2663, 0.3415], ["O", 0.9087, 0.9739, 0.4574], ["Si", 0.2161, 0.3945, 0.363], ["Si", 0.5233, 0.0167, 0.9272], ["O", 0.3628, 0.2665, 0.5066], ["O", 0.4378, 0.4288, 0.7197], ["Si", 0.6683, 0.0821, 0.5251], ["O", 0.7672, 0.5182, 0.7959], ["Zr", 0.7658, 0.9437, 0.3042], ["Zr", 0.0683, 0.5096, 0.5597], ["O", 0.4406, 0.8004, 0.2354], ["O", 0.9495, 0.8, 0.6671], ["O", 0.28, 0.8276, 0.7745], ["O", 0.928, 0.7182, 0.162]]}, "run_times": ["r²SCAN and HSE06 on the channel's crystal in our DFT code (8 atoms): 26 s on 16 vCPUs (Intel Xeon).", "melt, quench and vibrations of the glass with PET-MAD, 6 runs (108 atoms): 3,154 to 3,234 s each on 4 vCPUs (AMD EPYC).", "r²SCAN relaxation of the glass in our DFT code, 6 runs (108 atoms): 109 to 678 s each on 16 vCPUs (AMD EPYC, Intel Xeon).", "levels of the glass in our DFT code, once with HSE06 and twice with dielectric-dependent PBE0, 6 runs (108 atoms): 219 to 726 s each on 16 vCPUs (AMD EPYC, Intel Xeon).", "melt and quench of the insulator on the channel with PET-MAD, 10 runs (224 atoms): 966 to 2,004 s each on 16 vCPUs (AMD EPYC, Intel Xeon).", "r²SCAN relaxation of the stack in our DFT code, 10 runs (224 atoms): 88 to 419 s each on 16 vCPUs (AMD EPYC, Intel Xeon)."]}